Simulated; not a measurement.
{"film": "Rh", "face": "Rh(111)", "precursor": "Rh(C2H4)2(acac)", "co_reactants": ["CH3CH(CH3)OH"], "abbreviations": {"Hacac": "acetylacetone (enol), C5H8O2", "acac": "acetylacetonate, C5H7O2"}, "about": "A calculated cycle of thermal atomic layer deposition (ALD), in growth on one face of the film itself, so it says nothing of nucleation on another material. Its values are calculated, and use a measurement only where they say so. The precursor and the process may never have been tried, and volatility wasn't calculated. * marks an adsorbed species, (g) a gas and (s) a solid. Formulas show which atoms are joined, and no multiple bonds.", "caveat": "In rev-vdW-DF2's tests of this slab with Cl, CO and an adatom, a finer k-mesh than the energies' moved an energy of adsorption by up to 0.01 eV (0.6%), a wider cell (where the site was the same) by 0.04 eV (2.1%), and more held layers by 0.06 eV (3.0%), where the percentages are of those energies' mean size. The clean slab has no moment in rev-vdW-DF2, but r²SCAN+rVV10 has a magnetic state that is 3 meV an atom lower, which isn't used.", "series": ["Thermal ALD on Rh(111) with CH3CH(CH3)OH, in which the metal's precursor changes", "Thermal ALD on Rh(111) from Rh(C2H4)2(acac), in which the co-reactant changes", "Thermal ALD from Rh(C2H4)2(acac) and CH3CH(CH3)OH, in which the film or its face changes"], "conditions": "Rh(C2H4)2(acac) at 10 Pa for 2 s, then CH3CH(CH3)OH at 100 Pa for 10 s, each followed by 5 s in vacuum.", "method": {"slab": "The slab was cut from the crystal at rev-vdW-DF2's lattice (a = 3.811 Å), and is 6.6 Å thick, with its lowest 50% of atoms held.", "dft": "Plane-wave PAW DFT in our DFT code. Each adsorbed fragment and each step was calculated alone on a slab about 11 to 14 Å wide. Learned potentials proposed poses and paths, and rev-vdW-DF2 gave the structures and the adsorbates' harmonic vibrations. r²SCAN+rVV10, optB88-vdW and RPBE are single points on those. optB88-vdW is close kin to rev-vdW-DF2, so their agreement shows little. RPBE has no dispersion, and can leave a molecule unbound on those structures, which acts as a false barrier to its landing, so its kinetics means little for bulky precursors.", "network": "The steps were listed by rule: the loss of each ligand, the scissions of small fragments, chosen transfers of H and of ligands, and the ways to volatile products. A step outside that list may be faster. A metal complex or silane that any of our cycles doses is taken only in the pose in which it lands, even where a step makes it on the face. Some have a form that is lower by 0.2 to about 2 eV, so such a step can be far too slow. A larger ligand breaks down only by the one or two routes that a rough search with the learned potential PET-MAD found easiest, and takes H in one order. That choice matters: for one Ru precursor, adding other cycles' carbon fragments cut the growth 7 to 600 times, and the precursor's own deposition thousands of times.", "rates": "Harmonic transition-state theory, on the adsorbates' own modes less a saddle's lowest, with those under 50 cm⁻¹ raised to that, and ideal gases with their full entropy. There's no tunnelling, and equivalent paths count once. Diffusion and a molecule's landing in its adsorbed state are assumed to have no barrier. An atom joins or leaves a solid, with no barrier, as a bare adatom. On a flat face a lone one usually lies well above the solid, so the last ligand may leave more easily at a real step or island. A metal atom can also do so with one of the face's O, as at a kink, and in a further run with one halogen. Either can give etching, which may or may not be real. Where DFT's layers of a compound film's own elements, or of Al or Zn, gather into islands, atoms also pass straight between those and the solids, which can speed etching as well as growth, though a step's values are a lone adatom's. Other atoms first have to leave theirs.", "simulation": "Our own mean-field rate equations, with 15 sites a nm² and nothing fitted to measurements, ran from the clean face for up to 100 cycles. Residues can go on building up for thousands, so even a growth that isn't marked as still changing may later fall, or stop. By-products never return, one with a metal, Si or B but no C or H leaves no faster than its vapour pressure in that functional allows (where it isn't also a reactant, and the calculated solids and 100 Pa of O2 can make it up; RPBE's is often many powers of ten above the others', and can give false etching), and the face keeps its structure. In a cycle, residues stay on top and block the face, and a solid that their chemical potentials favour is only noted. The precursor was also run by itself, on the steps that all its cycles on this face share, and once more with its metal's carbides, nitrides, oxides and phosphides free to grow and one atomic layer of the film within reach. Any carbon of its own can also become graphite, with no barrier, in a third such run, and in no other. In those three its own O, and its N except on a nitride, are crowded as its other fragments are. No other solid has a surface of its own, so the model can miss the growth of an oxide that ends a real window. The cycles ended sooner only where they repeated exactly, or were very slow to integrate. Any others are marked as still changing if their deposit varied by over 5% plus 0.005 atoms a nm² in the last 30, unless they swing. A swing's mean can depend on the time steps. Bare foreign adatoms that are under 1e-20 a site name no solid, unless the face also holds islands of them, or bare carbon chains.", "crowding": "A fragment's binding weakens as in DFT's layers of it, or of one with the same two or more atoms other than H, and steeply beyond the densest, which a small cell can make too sharp for a large ligand. Any other, and NH3, is raised by the layer's spreading pressure times its van der Waals footprint, and if it's volatile by at most its binding. Any attraction in DFT's layers is left out, unless single atoms gather into islands. A gas with a calculated vapour pressure counts as volatile above 1e-4 Pa, a sharp switch that can itself start or stop the growth. Only this cycle's own layers lend their curves, so another cycle on this face may crowd the same fragment differently. A molecule that may lie on top of the layer takes almost no room, so one that evaporates slowly can pile up past a layer. A metal complex's saddle is raised as its reactants are, and any other by the mean of its two sides. There are no hydrogen bonds between unlike species, so NH3 and H2O are hindered too much. In 5678 of our rev-vdW-DF2 calculations of a fragment or a saddle in a layer of another, made after this rule was chosen, the mean rise was 0.52 eV, and 0.80 eV by this rule, whose mean error was 0.50 eV (77% of the rises' mean size). 40% of those layers were of O, CO, Cl or F, and 75% on pure metals. A full layer can jam, since a step's products need their whole size in it, which can give a false lack of growth. Growth can be very sensitive to those sizes: making one residue 7% smaller cut one cycle's a hundredfold, and giving fragments that differ only in H their own sizes, in place of one, moved some onsets by over 200 K, in several functionals alike. The model also assumes that H crowds only H, that bare metal atoms crowd only each other, that a co-reactant's own O, N, halogen, Si, B, Al or Zn species crowd only each other (but for O beside a halide or oxide precursor), and that all the rest crowd each other. In DFT's layers those groups do crowd each other. The assumption stands in for a real layer's defects and for reactions on top of it, so the groups' amounts can add up to more than a real face holds. One further run has a single group. Where a layer was calculated in two cells, and its lone fragment binds more strongly in the wider one than in the narrower, that gain is left out, as is any smaller repulsion."}, "checks_against_measurements": ["This model missed our pass mark against published processes (70% of each outcome right, and temperatures within 50 K, better than guessing their median and 75% in order). So did an earlier version, whose cases guided its changes. It ran at its own doses, on flat faces, and is fitted to no case, but wasn't built blind to any. Growth counted, self-limited or not, at any temperature that the paper tried, unless one foreign solid stayed favoured. The figures are rev-vdW-DF2's. Its new cases are too few for a pass. Of 6 processes that grew the metal, it grew it in 3, but all of those are just old cases with one more dose. In 6 that grew an oxide or a nitride, it grew no metal, but nothing else either. For 7 precursors, its temperatures of decomposition were a mean 219 K from the published ones (42% of the absolute temperature; +162 K with its sign), or 120 K (23%; +40 K) if their carbon can become graphite, against 85 K for guessing their median. Many of the published ones are only upper bounds, and one is disputed. On the old cases, which are no test of the changes, it grew the metal in 19 of the 24 that did (RPBE in 4, and rev-vdW-DF2 in 2 if every adsorbate crowds every other), and wrongly in 3 of the 11 that didn't. It was off by 78 K (16%; +58 K) in 18 lowest reported temperatures of growth, against 47 K for guessing, and by 267 K (50%; +255 K) in 8 of decomposition, or 126 K (24%; +37 K) with graphite, against 86 K. Temperatures outside 50 to 650 °C count as those ends, and without graphite 9 of the 15 precursors didn't decompose below 650 °C. Most of the processes that grew the metal burn the ligands of Ru, Rh or Ir, and none confirms the model's growth from a chloride, or of a silicide or an aluminide.", "Against the tabulated enthalpies of 26 whole reactions of 12 precursors (halides, carbonyls and RuO₄), for each molecule of precursor, the mean absolute error was 1.57 eV (47% of the mean size) in rev-vdW-DF2, 1.59 (47%) in r²SCAN+rVV10, 1.94 (57%) in optB88-vdW and 1.76 (52%) in RPBE. Every one was too far uphill in every method, so the methods' spread doesn't show this error. VASP repeated three of them in all but RPBE, and was a further 0.05 to 0.36 eV uphill (2% to 13% of the error). In rev-vdW-DF2, 93 differences between them of over 0.3 eV (5.1 on average) were 15% off, and 95% had the right sign. So rev-vdW-DF2 missed our pass mark (0.5 eV and 15%). For 3 that burn two precursors' ligands, the mean absolute error was 5.53 eV (8.9% of the mean size) in rev-vdW-DF2, 4.46 (7.1%) in r²SCAN+rVV10, 5.67 (9.1%) in optB88-vdW and 4.88 (7.8%) in RPBE. So rev-vdW-DF2 missed our pass mark (the same).", "Against 15 barriers of small molecules on Ru, Rh, Ir and NiAl, derived from measurements (three are those of functionals that match molecular beams, one of them RPBE), the mean absolute error was 0.41 eV (46% of the mean size) in rev-vdW-DF2, 0.50 (55%) in r²SCAN+rVV10, 0.35 (39%) in optB88-vdW and 0.16 (18%) in RPBE. On average rev-vdW-DF2 put the 7 from the gas 0.56 eV (77%) too low, the 5 splittings on the surface 0.29 eV (31%) too low and the 3 recombinations 0.28 eV (22%) too high. In rev-vdW-DF2, 29 differences between them of over 0.2 eV (0.87 on average) were 58% off, and 86% had the right sign. So rev-vdW-DF2 missed our pass mark (0.2 eV and 25%, with differences under 50% off and 85% right in sign). RPBE met it. Trends between faces are barely tested. No measured case had a halogen, a precursor or a large ligand, or was on Mo or a silicide.", "Against 9 binding energies of H, O and small molecules on Ru, Rh and Ir, derived from measurements, the mean absolute error was 0.33 eV (29% of the mean size) in rev-vdW-DF2, 0.49 (43%) in r²SCAN+rVV10, 0.33 (29%) in optB88-vdW and 0.29 (25%) in RPBE. In rev-vdW-DF2, all of them were too strong. RPBE's error is mostly that of NH₃ and two alkanes, which it binds too weakly or not at all. In rev-vdW-DF2, 7 differences between them of over 0.2 eV (0.61 on average) were 25% off, and 100% had the right sign. So rev-vdW-DF2 missed our pass mark (0.2 eV and 25%, with differences under 50% off and 85% right in sign). Trends between faces are barely tested. No measured case had a halogen, a precursor or a large ligand, or was on Mo or a compound."], "this_network": {"fragments": 63, "steps": {"with a saddle": 92, "with an estimated top": 1}, "layers": 12}, "how_steps_are_given": "Each functional's list is the reaction energy and the barrier (electronic, in eV), and log10 of the rate constant per second at 200, 300 and 400 °C. All are for the bare face, and count from reactants that lie apart, so crowding changes them. A rate is the constant times each reactant's coverage, and a landing's is for one site at its dose's pressure. The bonds and the prefactor are rev-vdW-DF2's, and the prefactor goes with the electronic barrier at 300 °C. The lists of fastest steps rank only scissions, chosen transfers and desorption, and not additions or most other reverse steps, which may be faster.", "cycle": {"simulation": "rev-vdW-DF2's at 400 °C", "outcome": "no growth of Rh, with solid C favoured", "route": "A closed route for one unit of film, which doesn't run at any useful rate. It's pieced together from the commonest steps in any of that simulation's cycles, with a preference for taking up a co-reactant and for ordinary by-products.", "net": {"reaction": "Rh(C2H4)2(acac)(g) + 9/2 CH3CH(CH3)OH(g) → Rh(s) + Hacac(g) + 9/2 CH3C(CH3)O(g) + 4 CH4(g)", "electronic energy, and free energy at 200, 300 and 400 °C with each gas at 1 bar, in eV": {"rev-vdW-DF2": [-1.49, -5.12, -5.76, -6.41], "r²SCAN+rVV10": [-1.26, -4.89, -5.54, -6.18], "optB88-vdW": [-1.5, -5.13, -5.78, -6.42], "RPBE": [-2.51, -6.14, -6.78, -7.43]}, "agreement": "The functionals agree on the sign at 300 °C, where they differ by up to 1.24 eV, or 21% of its mean size.", "by_other_methods": {"about": "Enthalpy at 298 K, partly from measurement. The gases and the solid's free atoms are in each method, in Gaussians, with rev-vdW-DF2's vibrations. The atoms condense by their elements' measured enthalpies of sublimation (CRC Handbook, 2000), and a compound forms from its elements in rev-vdW-DF2. It has no spin–orbit coupling, whose lowering of a heavy atom would put deposition further downhill. No rate or simulation uses it. Against the tabulated enthalpies of 12 reductions of gaseous halides and oxides by H₂, the mean absolute error was 0.46 eV (20% of the mean size) in ωB97M-V, 0.55 (23%) in ωB97M(2) and 0.35 (15%) in CCSD(T). So ωB97M-V missed our pass mark (0.5 eV and 15%). On the 26 reactions by which the slabs' methods were checked, the mean absolute error was 0.72 eV (21% of the mean size) in ωB97M-V, 0.85 (25%) in ωB97M(2) and 0.32 (9.4%) in CCSD(T). On the 3 that burn ligands, the mean absolute error was 1.68 eV (2.7% of the mean size) in ωB97M-V, 1.68 (2.7%) in ωB97M(2) and 0.32 (2.1%) in CCSD(T) (on the 1 that gave a value). No scored case had Rh or Ir.", "enthalpy_at_25_°C_eV": {"CCSD(T)": -1.67, "ωB97M-V": -2.25, "ωB97M(2)": -1.74}}}, "doses": [{"dose": "Rh(C2H4)2(acac)", "sum": "Rh(C2H4)2(acac)(g) + 9 CHC* → Rh(s) + Hacac(g) + 4 CH4(g) + 9 C2*", "steps": [{"step": "Rh(C2H4)2(acac)(g) → Rh(C2H4)2(acac)*", "rev-vdW-DF2": [-2.46, 0.0, 3.7, 3.7, 3.6], "r²SCAN+rVV10": [-3.12, 0.0, 3.7, 3.7, 3.6], "optB88-vdW": [-2.48, 0.0, 3.7, 3.7, 3.6], "RPBE": [0.47, 0.47, -8.3, -7.4, -6.8]}, {"step": "CHC* → C2* + H*", "times": "9", "rev-vdW-DF2": [0.56, 1.32, 0.6, 2.9, 4.5], "r²SCAN+rVV10": [0.49, 1.31, 0.7, 2.9, 4.5], "optB88-vdW": [0.6, 1.36, 0.2, 2.6, 4.2], "RPBE": [0.59, 1.35, 0.3, 2.6, 4.2], "bonds_at_the_saddle": "C–H 1.63 Å", "log10_prefactor": 14.5}, {"step": "Rh(C2H4)2(acac)* + H* → Rh(C2H4)2* + Hacac*", "note": "Its top isn't a converged saddle, but is held where a learned potential's was.", "rev-vdW-DF2": [0.11, 0.93, 5.4, 7.1, 8.3], "r²SCAN+rVV10": [0.2, 1.2, 2.6, 4.8, 6.3], "optB88-vdW": [0.18, 0.93, 5.4, 7.1, 8.3], "RPBE": [-0.11, 0.68, 8.0, 9.3, 10.1], "log10_prefactor": 15.3}, {"step": "Hacac* → Hacac(g)", "rev-vdW-DF2": [1.58, 1.58, 3.0, 5.9, 7.9], "r²SCAN+rVV10": [2.06, 2.06, -2.1, 1.7, 4.3], "optB88-vdW": [1.57, 1.57, 3.2, 6.0, 8.0], "RPBE": [-0.33, 0.0, 13.0, 13.1, 13.1], "log10_prefactor": 19.8}, {"step": "Rh(C2H4)2* → Rh(C2H4)* + C2H4*", "rev-vdW-DF2": [-0.11, 0.09, 11.3, 11.4, 11.5], "r²SCAN+rVV10": [-0.08, 0.11, 11.2, 11.4, 11.5], "optB88-vdW": [-0.11, 0.11, 11.2, 11.3, 11.4], "RPBE": [-0.23, 0.16, 10.7, 10.9, 11.1], "bonds_at_the_saddle": "Rh–C 2.60 Å", "log10_prefactor": 12.3}, {"step": "Rh(C2H4)* → Rh* + C2H4*", "rev-vdW-DF2": [0.35, 0.52, 6.8, 7.7, 8.4], "r²SCAN+rVV10": [0.32, 0.46, 7.4, 8.2, 8.8], "optB88-vdW": [0.35, 0.52, 6.7, 7.7, 8.3], "RPBE": [0.61, 0.83, 3.4, 4.9, 6.0], "bonds_at_the_saddle": "Rh–C 2.78 Å", "log10_prefactor": 12.3}, {"step": "C2H4* → CH2CH* + H*", "times": "2", "rev-vdW-DF2": [-0.07, 0.45, 9.0, 9.5, 9.9], "r²SCAN+rVV10": [-0.17, 0.44, 9.0, 9.6, 10.0], "optB88-vdW": [0.08, 0.56, 7.8, 8.6, 9.1], "RPBE": [0.13, 0.62, 7.2, 8.1, 8.7], "bonds_at_the_saddle": "C–H 1.61 Å", "log10_prefactor": 13.5}, {"step": "CH2CH* → CH2C* + H*", "times": "2", "rev-vdW-DF2": [-0.48, 0.13, 12.3, 12.5, 12.6], "r²SCAN+rVV10": [-0.53, 0.12, 12.4, 12.6, 12.6], "optB88-vdW": [-0.44, 0.17, 11.9, 12.1, 12.2], "RPBE": [-0.45, 0.15, 12.1, 12.3, 12.4], "bonds_at_the_saddle": "C–H 1.48 Å", "log10_prefactor": 13.6}, {"step": "CH2C* → CHC* + H*", "times": "2", "rev-vdW-DF2": [0.33, 1.2, 2.2, 4.2, 5.6], "r²SCAN+rVV10": [0.25, 1.17, 2.6, 4.5, 5.8], "optB88-vdW": [0.46, 1.34, 0.8, 3.0, 4.6], "RPBE": [0.49, 1.34, 0.8, 3.0, 4.6], "bonds_at_the_saddle": "C–H 1.48 Å", "log10_prefactor": 14.8}, {"step": "CHC* + H* → C2H2*", "times": "2", "rev-vdW-DF2": [-0.27, 0.7, 6.0, 7.3, 8.3], "r²SCAN+rVV10": [-0.17, 0.75, 5.4, 6.8, 7.8], "optB88-vdW": [-0.4, 0.7, 6.0, 7.3, 8.3], "RPBE": [-0.39, 0.7, 6.0, 7.3, 8.2], "bonds_at_the_saddle": "C–H 1.61 Å", "log10_prefactor": 13.5}, {"step": "C2H2* → 2 CH*", "times": "2", "rev-vdW-DF2": [-0.46, 0.68, 6.0, 7.1, 8.0], "r²SCAN+rVV10": [-0.57, 0.65, 6.3, 7.4, 8.2], "optB88-vdW": [-0.4, 0.73, 5.4, 6.7, 7.6], "RPBE": [-0.4, 0.72, 5.5, 6.8, 7.7], "bonds_at_the_saddle": "C–C 2.31 Å", "log10_prefactor": 13.1}, {"step": "CH* + H* → CH2*", "times": "4", "rev-vdW-DF2": [0.59, 0.64, 6.3, 7.5, 8.4], "r²SCAN+rVV10": [0.65, 0.69, 5.7, 7.1, 8.0], "optB88-vdW": [0.56, 0.64, 6.3, 7.6, 8.4], "RPBE": [0.55, 0.62, 6.6, 7.8, 8.6], "bonds_at_the_saddle": "C–H 1.44 Å", "log10_prefactor": 13.2}, {"step": "CH2* + H* → CH3*", "times": "4", "rev-vdW-DF2": [0.18, 0.59, 6.7, 7.9, 8.7], "r²SCAN+rVV10": [0.23, 0.64, 6.1, 7.4, 8.3], "optB88-vdW": [0.12, 0.58, 6.8, 7.9, 8.8], "RPBE": [0.14, 0.58, 6.8, 7.9, 8.8], "bonds_at_the_saddle": "C–H 1.58 Å", "log10_prefactor": 13.1}, {"step": "CH3* + H* → CH4*", "times": "4", "rev-vdW-DF2": [0.05, 0.67, 6.7, 8.0, 9.0], "r²SCAN+rVV10": [0.22, 0.79, 5.3, 6.9, 8.1], "optB88-vdW": [-0.15, 0.57, 7.7, 8.9, 9.8], "RPBE": [-0.47, 0.44, 9.0, 10.0, 10.7], "bonds_at_the_saddle": "C–H 1.55 Å", "log10_prefactor": 13.9}, {"step": "CH4* → CH4(g)", "times": "4", "rev-vdW-DF2": [0.14, 0.14, 11.2, 11.3, 11.3], "r²SCAN+rVV10": [0.21, 0.21, 10.6, 10.8, 10.9], "optB88-vdW": [0.19, 0.19, 10.8, 10.9, 11.0], "RPBE": [-0.11, 0.0, 13.0, 13.1, 13.1], "log10_prefactor": 12.6}, {"step": "Rh* → Rh(s)", "reaction_energy_eV": {"rev-vdW-DF2": -1.55, "r²SCAN+rVV10": -1.62, "optB88-vdW": -1.47, "RPBE": -1.36}}]}, {"dose": "CH3CH(CH3)OH", "sum": "9/2 CH3CH(CH3)OH(g) + 9 C2* → 9/2 CH3C(CH3)O(g) + 9 CHC*", "steps": [{"step": "CH3CH(CH3)OH(g) → CH3CH(CH3)OH*", "times": "9/2", "rev-vdW-DF2": [-0.83, 0.0, 5.0, 5.0, 4.9], "r²SCAN+rVV10": [-1.03, 0.0, 5.0, 5.0, 4.9], "optB88-vdW": [-0.9, 0.0, 5.0, 5.0, 4.9], "RPBE": [0.06, 0.06, 0.3, 0.6, 0.8]}, {"step": "CH3CH(CH3)OH* → CH3CH(CH3)O* + H*", "times": "9/2", "rev-vdW-DF2": [-0.29, 0.79, 6.6, 7.7, 8.5], "r²SCAN+rVV10": [-0.42, 0.83, 6.2, 7.4, 8.2], "optB88-vdW": [-0.26, 0.84, 6.2, 7.3, 8.1], "RPBE": [0.01, 0.97, 4.8, 6.2, 7.2], "bonds_at_the_saddle": "O–H 1.54 Å", "log10_prefactor": 14.7}, {"step": "CH3CH(CH3)O* → CH3C(CH3)O* + H*", "times": "9/2", "rev-vdW-DF2": [-0.1, 0.6, 7.9, 8.8, 9.4], "r²SCAN+rVV10": [-0.17, 0.58, 8.1, 8.9, 9.5], "optB88-vdW": [-0.01, 0.69, 7.0, 8.0, 8.7], "RPBE": [0.15, 0.77, 6.2, 7.3, 8.2], "bonds_at_the_saddle": "C–H 1.54 Å", "log10_prefactor": 14.1}, {"step": "CH3C(CH3)O* → CH3C(CH3)O(g)", "times": "9/2", "rev-vdW-DF2": [0.91, 0.91, 9.1, 10.7, 11.8], "r²SCAN+rVV10": [1.21, 1.21, 5.9, 8.1, 9.6], "optB88-vdW": [0.93, 0.93, 8.9, 10.6, 11.7], "RPBE": [-0.37, 0.0, 13.0, 13.1, 13.1], "log10_prefactor": 18.7}, {"step": "C2* + H* → CHC*", "times": "9", "rev-vdW-DF2": [-0.56, 0.76, 5.5, 6.9, 7.9], "r²SCAN+rVV10": [-0.49, 0.82, 4.8, 6.4, 7.4], "optB88-vdW": [-0.6, 0.76, 5.5, 6.9, 7.9], "RPBE": [-0.59, 0.76, 5.5, 6.9, 7.9], "bonds_at_the_saddle": "C–H 1.63 Å", "log10_prefactor": 13.6}]}]}, "competing_reactions": {"fastest_steps_of_each_reactant_and_ligand": {"Rh(C2H4)2(acac)*": [{"step": "Rh(C2H4)2(acac)* → Rh(CH3C(O)CHC(CH2)O)(C2H4)2* + H*", "rev-vdW-DF2": [-0.34, 0.45, 9.5, 10.1, 10.5], "r²SCAN+rVV10": [-0.42, 0.39, 10.1, 10.6, 10.9], "optB88-vdW": [-0.22, 0.54, 8.4, 9.2, 9.8], "RPBE": [-0.2, 0.55, 8.3, 9.1, 9.7], "bonds_at_the_saddle": "C–H 1.40 Å", "log10_prefactor": 14.0}, {"step": "Rh(C2H4)2(acac)* → Rh(C2H4)(acac)* + C2H4*", "note": "Its top is the highest of several saddles.", "rev-vdW-DF2": [-0.13, 0.38, 9.3, 10.0, 10.4], "r²SCAN+rVV10": [-0.14, 0.44, 8.7, 9.4, 10.0], "optB88-vdW": [-0.09, 0.43, 8.8, 9.6, 10.1], "RPBE": [-0.2, 0.51, 8.0, 8.9, 9.5], "bonds_at_the_saddle": "Rh–C 2.12 Å", "log10_prefactor": 13.3}, {"step": "Rh(C2H4)2(acac)* → Rh(C2H4)2* + acac*", "rev-vdW-DF2": [0.0, 0.45, 9.1, 9.9, 10.5], "r²SCAN+rVV10": [0.02, 0.56, 7.9, 8.9, 9.7], "optB88-vdW": [0.07, 0.45, 9.0, 9.9, 10.5], "RPBE": [-0.17, 0.38, 9.8, 10.5, 11.0], "bonds_at_the_saddle": "Rh–O 2.90 Å", "log10_prefactor": 13.9}, {"step": "Rh(C2H4)2(acac)* → Rh(C2H4)2(acac)(g)", "rev-vdW-DF2": [2.46, 2.46, -6.2, -1.6, 1.6], "r²SCAN+rVV10": [3.12, 3.12, -13.2, -7.4, -3.3], "optB88-vdW": [2.48, 2.48, -6.4, -1.8, 1.4], "RPBE": [-0.47, 0.0, 13.0, 13.1, 13.1], "log10_prefactor": 20.0}], "CH3CH(CH3)OH*": [{"step": "CH3CH(CH3)OH* → CH3CH(CH3)OH(g)", "rev-vdW-DF2": [0.83, 0.83, 8.3, 9.7, 10.6], "r²SCAN+rVV10": [1.03, 1.03, 6.1, 7.9, 9.1], "optB88-vdW": [0.9, 0.9, 7.6, 9.1, 10.1], "RPBE": [-0.06, 0.0, 13.0, 13.1, 13.1], "log10_prefactor": 17.0}, {"step": "CH3CH(CH3)OH* → CH3CH(CH3)O* + H*", "values": "as above"}, {"step": "CH3CH(CH3)OH* → CH3CH(CH2)OH* + H*", "rev-vdW-DF2": [0.0, 0.68, 6.4, 7.4, 8.1], "r²SCAN+rVV10": [-0.11, 0.63, 6.9, 7.8, 8.5], "optB88-vdW": [0.08, 0.78, 5.2, 6.4, 7.3], "RPBE": [0.27, 0.92, 3.8, 5.2, 6.3], "bonds_at_the_saddle": "C–H 1.49 Å", "log10_prefactor": 13.3}], "C2H4*": [{"step": "C2H4* → CH2CH* + H*", "values": "as above"}, {"step": "C2H4* → C2H4(g)", "rev-vdW-DF2": [1.26, 1.26, 3.3, 5.4, 6.9], "r²SCAN+rVV10": [1.49, 1.49, 0.7, 3.3, 5.1], "optB88-vdW": [1.23, 1.23, 3.6, 5.7, 7.2], "RPBE": [0.51, 0.51, 11.2, 12.0, 12.5], "log10_prefactor": 16.5}, {"step": "C2H4* → 2 CH2*", "rev-vdW-DF2": [0.23, 1.23, 0.4, 2.6, 4.1], "r²SCAN+rVV10": [0.11, 1.25, 0.2, 2.4, 3.9], "optB88-vdW": [0.42, 1.32, -0.6, 1.7, 3.4], "RPBE": [0.47, 1.39, -1.3, 1.1, 2.8], "bonds_at_the_saddle": "C–C 1.97 Å", "log10_prefactor": 13.4}], "acac*": [{"step": "acac* → CH3C(O)CHC(CH2)O* + H*", "rev-vdW-DF2": [-0.29, 0.39, 10.5, 11.1, 11.4], "r²SCAN+rVV10": [-0.41, 0.32, 11.2, 11.6, 11.9], "optB88-vdW": [-0.25, 0.46, 9.8, 10.4, 10.9], "RPBE": [-0.26, 0.43, 10.1, 10.7, 11.2], "bonds_at_the_saddle": "C–H 1.42 Å", "log10_prefactor": 14.5}]}, "the_precursor_alone": {"about": "One dose and purge of the precursor on the clean face at 400 °C, in rev-vdW-DF2's simulation.", "gases_given_off_less_taken_up_per_nm2": {"H2(g)": 11, "CO(g)": 4.7, "C2H4(g)": 3.1, "Rh(C2H4)2(acac)(g)": -2.4, "C2H2(g)": 0.052, "CH2CO(g)": 0.022}, "left_on_each_nm2": {"C2*": 4.1, "C*": 1.8, "CHC*": 0.056}, "one_of_its_routes": "Rh(C2H4)2(acac)(g) → Rh(s) + 2 C2H4(g) + 2 CO(g) + 7/2 H2(g) + 3/2 C2*", "steps": [{"step": "Rh(C2H4)2(acac)(g) → Rh(C2H4)2(acac)*", "values": "as above"}, {"step": "Rh(C2H4)2(acac)* → Rh(C2H4)2* + acac*", "values": "as above"}, {"step": "acac* → CH3C(O)CHC(CH2)O* + H*", "values": "as above"}, {"step": "CH3C(O)CHC(CH2)O* → CH2C(O)CHC(CH2)O* + H*", "rev-vdW-DF2": [-0.4, 0.26, 10.7, 10.9, 11.1], "r²SCAN+rVV10": [-0.52, 0.2, 11.3, 11.4, 11.6], "optB88-vdW": [-0.29, 0.39, 9.3, 9.8, 10.2], "RPBE": [-0.12, 0.52, 7.9, 8.7, 9.2], "bonds_at_the_saddle": "C–H 1.44 Å", "log10_prefactor": 13.2}, {"step": "CH2C(O)CHC(CH2)O* → CH2C(O)CHC(CH)O* + H*", "rev-vdW-DF2": [0.54, 1.13, 3.2, 5.1, 6.4], "r²SCAN+rVV10": [0.63, 1.24, 2.0, 4.1, 5.5], "optB88-vdW": [0.62, 1.2, 2.4, 4.4, 5.8], "RPBE": [0.38, 0.99, 4.7, 6.3, 7.4], "bonds_at_the_saddle": "C–H 1.58 Å", "log10_prefactor": 15.0}, {"step": "CH2C(O)CHC(CH)O* → CH2C(O)CHCO* + CH*", "rev-vdW-DF2": [-0.68, 0.52, 7.8, 8.7, 9.4], "r²SCAN+rVV10": [-0.86, 0.52, 7.8, 8.7, 9.4], "optB88-vdW": [-0.59, 0.6, 7.0, 8.1, 8.8], "RPBE": [-0.45, 0.65, 6.4, 7.6, 8.4], "bonds_at_the_saddle": "C–C 1.82 Å", "log10_prefactor": 13.3}, {"step": "Rh(C2H4)2* → Rh(C2H4)* + C2H4*", "values": "as above"}, {"step": "CH2C(O)CHCO* → CH2C(CH)O* + CO*", "rev-vdW-DF2": [-0.26, 0.82, 5.4, 6.9, 7.9], "r²SCAN+rVV10": [-0.28, 0.91, 4.4, 6.1, 7.3], "optB88-vdW": [-0.23, 0.81, 5.5, 7.0, 8.0], "RPBE": [-0.44, 0.6, 7.7, 8.8, 9.6], "bonds_at_the_saddle": "C–C 1.83 Å", "log10_prefactor": 14.1}, {"step": "CH2C(CH)O* → CH2C(C)O* + H*", "rev-vdW-DF2": [-0.1, 0.45, 10.3, 10.9, 11.4], "r²SCAN+rVV10": [-0.17, 0.56, 9.1, 10.0, 10.6], "optB88-vdW": [-0.02, 0.47, 10.1, 10.8, 11.3], "RPBE": [-0.04, 0.23, 12.6, 12.9, 13.1], "bonds_at_the_saddle": "C–H 1.55 Å", "log10_prefactor": 14.9}, {"step": "CH2C(C)O* → CH2CO* + C*", "rev-vdW-DF2": [-0.29, 0.55, 8.4, 9.3, 10.0], "r²SCAN+rVV10": [-0.39, 0.65, 7.3, 8.5, 9.3], "optB88-vdW": [-0.27, 0.54, 8.5, 9.4, 10.1], "RPBE": [-0.27, 0.39, 10.1, 10.8, 11.2], "bonds_at_the_saddle": "C–C 1.99 Å", "log10_prefactor": 14.2}, {"step": "Rh(C2H4)* → Rh* + C2H4*", "values": "as above"}, {"step": "CH2CO* → CHCO* + H*", "rev-vdW-DF2": [-0.17, 0.5, 9.6, 10.3, 10.8], "r²SCAN+rVV10": [-0.14, 0.56, 8.9, 9.7, 10.3], "optB88-vdW": [-0.12, 0.55, 9.0, 9.8, 10.4], "RPBE": [-0.26, 0.4, 10.6, 11.2, 11.6], "bonds_at_the_saddle": "C–H 1.54 Å", "log10_prefactor": 14.7}, {"step": "CHCO* → CO* + CH*", "rev-vdW-DF2": [-1.19, 0.24, 11.0, 11.4, 11.7], "r²SCAN+rVV10": [-1.33, 0.2, 11.4, 11.8, 12.0], "optB88-vdW": [-1.13, 0.32, 10.1, 10.7, 11.0], "RPBE": [-1.11, 0.31, 10.2, 10.8, 11.1], "bonds_at_the_saddle": "C–C 1.59 Å", "log10_prefactor": 13.5}, {"step": "C2H4* → C2H4(g)", "times": "2", "values": "as above"}, {"step": "CO* → CO(g)", "times": "2", "rev-vdW-DF2": [2.1, 2.1, -5.7, -1.9, 0.7], "r²SCAN+rVV10": [2.3, 2.3, -7.8, -3.7, -0.8], "optB88-vdW": [2.0, 2.0, -4.6, -1.0, 1.5], "RPBE": [1.58, 1.58, -0.2, 2.7, 4.6], "log10_prefactor": 16.6}, {"step": "CH* → C* + H*", "times": "1/2", "rev-vdW-DF2": [0.28, 1.03, 3.5, 5.2, 6.4], "r²SCAN+rVV10": [0.17, 0.98, 3.9, 5.6, 6.8], "optB88-vdW": [0.35, 1.09, 2.8, 4.6, 5.9], "RPBE": [0.37, 1.1, 2.7, 4.5, 5.9], "bonds_at_the_saddle": "C–H 1.61 Å", "log10_prefactor": 14.2}, {"step": "CH* + C* → CHC*", "times": "3/2", "rev-vdW-DF2": [0.45, 1.33, -1.1, 1.3, 3.1], "r²SCAN+rVV10": [0.57, 1.42, -2.1, 0.5, 2.4], "optB88-vdW": [0.45, 1.31, -1.0, 1.5, 3.2], "RPBE": [0.42, 1.3, -0.8, 1.6, 3.3], "bonds_at_the_saddle": "C–C 2.29 Å", "log10_prefactor": 13.0}, {"step": "CHC* → C2* + H*", "times": "3/2", "values": "as above"}, {"step": "2 H* → H2*, with no saddle by assumption", "times": "7/2", "note": "Many starts of H2* fell apart as they relaxed on the learned potential PET-MAD, so the simulation lets it split and rejoin with no saddle, beside any path that has one. DFT didn't test that.", "reaction_energy_eV": {"rev-vdW-DF2": 0.57, "r²SCAN+rVV10": 0.62, "optB88-vdW": 0.53, "RPBE": 0.53}}, {"step": "H2* → H2(g)", "times": "7/2", "rev-vdW-DF2": [0.47, 0.47, 9.4, 10.2, 10.7], "r²SCAN+rVV10": [0.65, 0.65, 7.4, 8.6, 9.3], "optB88-vdW": [0.39, 0.39, 10.3, 10.9, 11.3], "RPBE": [0.22, 0.22, 12.0, 12.3, 12.6], "log10_prefactor": 14.3}, {"step": "Rh* → Rh(s)", "values": "as above"}]}, "by_thermodynamics": {"about": "Each reactant's most favourable overall reaction by itself or with the film, whatever its rate, among the calculated solids and this network's gases, by rev-vdW-DF2's free energy at 300 °C.", "Rh(C2H4)2(acac)": {"reaction": "Rh(C2H4)2(acac)(g) → Rh(s) + 17/4 C(s) + CO2(g) + 15/4 CH4(g)", "electronic energy, and free energy at 200, 300 and 400 °C with each gas at 1 bar, in eV": {"rev-vdW-DF2": [-3.92, -6.36, -6.82, -7.26], "r²SCAN+rVV10": [-3.89, -6.33, -6.79, -7.23], "optB88-vdW": [-3.87, -6.32, -6.78, -7.22], "RPBE": [-3.81, -6.25, -6.71, -7.15]}, "agreement": "The functionals agree on the sign at 300 °C, where they differ by up to 0.11 eV, or 2% of its mean size."}, "CH3CH(CH3)OH": {"reaction": "CH3CH(CH3)OH(g) → 1/2 C(s) + 1/2 CO2(g) + 2 CH4(g)", "electronic energy, and free energy at 200, 300 and 400 °C with each gas at 1 bar, in eV": {"rev-vdW-DF2": [-0.65, -1.7, -1.89, -2.07], "r²SCAN+rVV10": [-0.63, -1.68, -1.87, -2.05], "optB88-vdW": [-0.7, -1.75, -1.94, -2.12], "RPBE": [-0.94, -1.99, -2.18, -2.36]}, "agreement": "The functionals agree on the sign at 300 °C, where they differ by up to 0.31 eV, or 16% of its mean size."}}, "decomposition_in_the_gas": {"method": "Single points in Gaussian bases in our DFT code, on PBE0-D3(BJ) structures, for the single steps that a search with the learned potential OrbMol-v2 found likeliest. Saddles have transition-state theory's rates, and bonds that break without one a ceiling, from rejoining at every collision. The rates are for 10 Pa of the vapour in 100 Pa of N2, and are forward ones alone, so less is lost where the products rejoin. Surfaces, chains and routes of several steps aren't counted, and can be far faster. Against 5 measured rates of silanes' and aluminium alkyls' eliminations at high pressure, the rates were off by a mean factor of 18.1 in ωB97M-V, 19.8 in PBE0-D3(BJ) and 86.0 in r²SCAN-D4. As free-energy barriers, in ωB97M-V, 8 differences between them of over 0.2 eV (0.68 on average) were 29% off, and 100% had the right sign. So ωB97M-V missed our pass mark (tenfold, with differences under 50% off and 85% right in sign). No transition metal's rate was checked, nor the slowing at low pressure. These rates aren't in the simulation.", "Rh(C2H4)2(acac)": {"fastest_at_400_°C": "Rh(C2H4)2(acac) → Rh(C2H4)(acac) + C2H4", "log10 of a ceiling on the calculated channels' forward rate per second at 200, 300 and 400 °C": {"ωB97M-V": [1.4, 4.4, 6.1], "PBE0-D3(BJ)": [0.0, 3.3, 5.5], "r²SCAN-D4": [-1.6, 2.0, 4.5], "ωB97M(2)": [-1.4, 2.2, 4.6], "CCSD(T)": [-1.0, 2.5, 4.9]}}, "CH3CH(CH3)OH": {"fastest_at_400_°C": "CH3CH(CH3)OH → CH3CHCH2 + H2O", "log10 of the calculated channels' forward rate per second at 200, 300 and 400 °C": {"ωB97M-V": [-16.1, -10.9, -7.3], "PBE0-D3(BJ)": [-15.7, -10.5, -6.9], "r²SCAN-D4": [-14.0, -9.2, -5.6], "ωB97M(2)": [-16.6, -11.3, -7.6], "CCSD(T)": [-16.9, -11.6, -7.8]}}}}, "simulated_growth": {"about": "Simulated every 25 °C. Growth is the metal's atoms a nm² in the last cycle, and counts from 0.15. It's unlimited, as in chemical vapour deposition, if it's over 30 or if a dose of the precursor by itself still deposits over a quarter as much after 200 to 1,900 s of it, on the shared steps, which lack any traps or routes that this cycle's add. That deposit may then still be changing, by tenfold or more. What one reactant deposits otherwise is named at about that share, and etching is a net loss of the metal. Such rates assume an endless supply of gas. Self-limited growth needn't be saturated, since the cycle may clear the residues that stop a reactant by itself. A window is where growth is self-limited, the metal's share of the deposit is within 9 at.% of the film's, the precursor doesn't go on depositing with its residues, and no foreign solid is named. One is named only if it's favoured at the end of every dose (in unlimited growth, of the precursor's), among the elements and the incomplete set of compounds, nearly all binary, that were calculated. The face also has to hold over one atom a nm² of each of its foreign elements, even if only in whole ligands, so a solid may be favoured within a window too. Of several, the one that gains most for each of its atoms is named, though another may be more stable. All four functionals put every checked deposition from a halide, a carbonyl or RuO4 too far uphill, by about half of its enthalpy's mean size, so a lack of growth, or etching, may be false even where they agree.", "doubt": "The precursor's carbon has no sink in the model's main runs, so any that stays shuts the face, and limits the growth by assumption. A lack of deposition by the precursor alone, or a window's upper end, is therefore no sign that it's stable. In the other limit, if its carbon can also become graphite with no barrier, which may be too easy, the precursor alone first goes on depositing at 150 °C in rev-vdW-DF2. Only bare C atoms and chains become graphite, so any other fragments can jam the face, and delay that by over 100 K. Near or below the simulated amounts of CHC*, DFT's layers rebuild the face or react, so their saturation is unsure, and a real face may go on reacting.", "rev-vdW-DF2": {"outcomes": {"50 to 650 °C": "no growth of Rh, with solid C favoured"}, "°C": [100, 150, 200, 250, 300, 350, 400], "Rh in a cycle": [0, 0, 0, 0, 0, 0, 0.0082], "Rh from the precursor alone, with no sink for its carbon": [0, 0, 0, 0, 0, 0, 0], "Rh from the precursor alone, if its residues can form solids, and its carbon graphite, with no barrier": [0.028, 0.38, 3.2, 44, 410, 2700, 13000], "C left in broken ligands by its first dose": [14, 13, 10, 9.7, 10, 10, 10], "at_400_°C_where_the_cycles_give_no_growth": {"left_on_each_nm2": {"C2*": 5.2, "C*": 0.83}, "most_limiting_step": "C2H2* → C2H2(g), in the dose and purge of CH3CH(CH3)OH. Its barrier on the bare face is 2.86 eV. Made ten times faster both ways, it raises the growth a few cycles later from 0.0082 to 0.054, the most of 30 tried that pile up no residue. Over the last 20 of 200 more cycles the mean growth is 0.11 with that haste, and 0.0082 without."}}, "r²SCAN+rVV10": {"outcomes": {"50 to 600 °C": "no growth of Rh, with solid C favoured", "625 to 650 °C": "self-limited growth, with solid C favoured"}, "°C": [100, 150, 200, 250, 300, 350, 400], "Rh in a cycle": [0, 0, 0, 0, 0, 0.0076, 0.021], "Rh from the precursor alone, with no sink for its carbon": [0, 0, 0, 0, 0, 0.0064, 0.0066], "Rh from the precursor alone, if its residues can form solids, and its carbon graphite, with no barrier": [0.016, 0.027, 1.5, 25, 250, 1800, 8900], "C left in broken ligands by its first dose": [16, 15, 12, 12, 11, 11, 12], "at_400_°C_where_the_cycles_give_no_growth": {"left_on_each_nm2": {"C2*": 5.7, "C*": 0.59, "CHC*": 0.088}, "most_limiting_step": "C2H2* → C2H2(g), in the dose and purge of CH3CH(CH3)OH. Its barrier on the bare face is 3.15 eV. Made ten times faster both ways, it raises the growth a few cycles later from 0.021 to 0.5, the most of 28 tried that pile up no residue. Over the last 20 of 200 more cycles the mean growth is 0.5 with that haste, and 0.021 without."}}, "optB88-vdW": {"outcomes": {"50 to 425 °C": "no growth of Rh, with solid C favoured", "450 to 650 °C": "self-limited growth, with solid C favoured"}, "°C": [100, 150, 200, 250, 300, 350, 400], "Rh in a cycle": [0.0057, 0, 0, 0.0062, 0.012, 0.03, 0.074], "Rh from the precursor alone, with no sink for its carbon": [0, 0, 0, 0.0062, 0.011, 0.013, 0.017], "Rh from the precursor alone, if its residues can form solids, and its carbon graphite, with no barrier": [0.0087, 0.78, 13, 170, 1400, 8500, 39000], "C left in broken ligands by its first dose": [15, 13, 12, 11, 11, 11, 11], "at_400_°C_where_the_cycles_give_no_growth": {"left_on_each_nm2": {"C2*": 5.0, "C*": 0.99}, "most_limiting_step": "C2H2* → C2H2(g), in the dose and purge of Rh(C2H4)2(acac). Its barrier on the bare face is 2.71 eV. Made ten times faster both ways, it raises the growth a few cycles later from 0.074 to 3.5, the most of 27 tried that pile up no residue. Over the last 20 of 200 more cycles the mean growth is 3.5 with that haste, and 0.074 without."}}, "RPBE": {"outcomes": {"50 to 650 °C": "no growth of Rh"}, "°C": [100, 150, 200, 250, 300, 350, 400], "Rh in a cycle": [0, 0, 0, 0, 0, 0, 0], "Rh from the precursor alone, with no sink for its carbon": [0, 0, 0, 0, 0, 0, 0], "Rh from the precursor alone, if its residues can form solids, and its carbon graphite, with no barrier": [0, 0, 0, 0, 0, 0, 0], "C left in broken ligands by its first dose": [0, 0, 0, 0, 0, 0, 0], "at_400_°C_where_the_cycles_give_no_growth": {"left_on_each_nm2": {}, "most_limiting_step": "Rh(C2H4)2(acac)* → Rh(C2H4)2* + acac*, in the dose and purge of Rh(C2H4)2(acac). Its barrier on the bare face is 0.38 eV. Made ten times faster both ways, it raises the growth a few cycles later from 4.1e-08 to 3.6e-07, the most of 36 tried that pile up no residue. Over the last 20 of 200 more cycles the mean growth is 3.6e-07 with that haste, and 4.1e-08 without."}}, "rev-vdW-DF2, if every adsorbate crowds every other": {"50 to 650 °C": "no growth of Rh, with solid C favoured"}}, "one_simulated_cycle": {"about": "Cycle 100 of rev-vdW-DF2's simulation at 400 °C, on each nm². Only the largest amounts are given.", "doses": [{"dose": "Rh(C2H4)2(acac)", "gases_given_off_less_taken_up": {"H2(g)": 0.02, "C2H4(g)": 0.016, "CO(g)": 0.014, "Rh(C2H4)2(acac)(g)": -0.0082, "C2H2(g)": 0.0059}, "left_after_its_purge": {"C2*": 5.2, "C*": 0.82}}, {"dose": "CH3CH(CH3)OH", "gases_given_off_less_taken_up": {"H2(g)": 0.044, "CH3CH(CH3)OH(g)": -0.031, "CH3C(CH3)O(g)": 0.017, "C2H2(g)": 0.013, "CO(g)": 0.0066, "CH3C(CH2)OH(g)": 0.0054}, "left_after_its_purge": {"C2*": 5.2, "C*": 0.83}}]}, "simulated_window_up_to_400_°C": {"rev-vdW-DF2": "none", "r²SCAN+rVV10": "none", "optB88-vdW": "none", "RPBE": "none", "agreement": "No functional has one.", "rev-vdW-DF2, if every adsorbate crowds every other": "none"}}